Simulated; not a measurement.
{"formula": "Ag2Bi2O2SeS", "space_group": "P4mm", "property": "band gap under pressure", "method": {"name": "r²SCAN, from cells of slightly less and more volume with the shape and atoms relaxed, at 0 K", "program": "dft", "known_error": "In our tests of r²SCAN on nine mostly stiff crystals without moments, the gap's dE/d ln V was on average 1.0 eV from the measured one and its dE/dP 7 meV per GPa, though a soft crystal's error per GPa can be many times that."}, "notes": ["The remaining notes are on the crystal's structure and ground state.", "The ground state's two gaps alone don't show whether spin–orbit coupling has inverted the bands.", "r²SCAN puts Cu's and Ag's filled d levels too high, so such a compound's gap is typically 0.6 to 1.1 eV too narrow, and can close.", "With spin–orbit coupling a gap in r²SCAN is usually too narrow, unless the bands are inverted, so it needn't be nearer the real one than the gap without."], "caution": "Some of these results are doubtful; see the notes after them.", "values": {"gap_slope_with_pressure_meV_per_GPa": 14.7, "gap_slope_with_log_volume_eV": -1.2, "least_direct_gap_slope_with_log_volume_eV": -3.86, "hydrostatic_bulk_modulus_GPa": 81.6}, "structure": {"cell": {"a": 3.967, "c": 9.389}, "sites": [["Ag", "2c", 0.5, 0, 0], ["Bi", "1a", 0, 0, 0.356], ["Bi", "1b", 0.5, 0.5, 0.6194], ["O", "2c", 0.5, 0, 0.4865], ["Se", "1a", 0, 0, 0.7914], ["S", "1b", 0.5, 0.5, 0.1914]], "relaxed_in": "r²SCAN", "starting_structure": "a calculated one from the Open Quantum Materials Database"}, "ground_state": {"method": "r²SCAN", "program": "dft", "energy_above_hull_meV_per_atom": 6, "band_gap_eV": 0.79, "band_gap_with_spin_orbit_eV": 0.55, "magnetic_order": "none"}, "notes_on_the_results": {"notes": ["With 2% less and more volume (steps of 0.02 in ln V), and the shape and atoms relaxed, the pressure changes by +1.71 and −1.55 GPa, which is a bulk modulus of 81.6 GPa. Each 1% of volume changes a by 0.24% and c by 0.52%.", "The r²SCAN gap changes by +23 meV when squeezed and by −25 meV when stretched, so dE/d ln V is −1.20 eV and dE/dP is 14.7 meV per GPa.", "The least direct gap changes by +76 meV when squeezed and by −78 meV when stretched, so its dE/d ln V is −3.86 eV and its dE/dP is 47.3 meV per GPa.", "Its elastic constants didn't settle whether the structure is mechanically stable, and these results are for it with its symmetry kept.", "Spin–orbit coupling may invert the bands, and these values, which leave it out, could then be far off."]}, "run_times": {"this_property": ["r²SCAN relaxation in a fixed cell, 7 runs (8 atoms, 256 k-points): from 10 s (1 step) to 26 s (3 steps) on 4 vCPUs (AMD EPYC), summing to 2.0 min.", "r²SCAN single point with band energies, 3 runs (8 atoms, 144 k-points, bands at 26 k-points): 5 to 11 s each on 4 vCPUs (AMD EPYC), summing to 21 s.", "Together these used 9.6 vCPU-minutes."]}}